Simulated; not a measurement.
{"formula": "Fe11Si5", "space_group": "Pm-3m", "property": "plasma frequency and Fermi velocity", "method": {"name": "r²SCAN", "program": "The DFT code and BoltzTraP2 26.3.1", "known_error": "In our tests on 28 metals, its plasma frequencies missed the measured ones by 13% in the median and were mostly too high, most of all in the magnets Fe and FeSn, at 1.7 and 2.6 times the measured."}, "notes": ["BoltzTraP2 interpolated the bands from 140 irreducible k-points. The sums over the Fermi surface are at 300 K, without spin–orbit coupling. The plasma frequency is Drude's, unscreened. All electrons are taken to have one mean free path λ, which isn't calculated. Correlations that make electrons heavier are left out.", "These are the figures of the magnetic order that is given, and can change much with that order.", "The remaining notes are on the crystal's structure and ground state.", "r²SCAN puts the magnetic metals Cr, Fe and Co too low in energy beside many of their compounds, so one that has been made can seem unstable, most of all where that element is among its competing phases.", "r²SCAN can give a metal moments that are too large, or that the real one lacks, and can choose the wrong order."], "caution": "The crystal's structure or ground state is in some doubt; see the notes after the results.", "structure": {"cell": {"a": 5.536}, "sites": [["Fe", "3c", 0, 0.5, 0.5], ["Fe", "8g", 0.2471, 0.2471, 0.2471], ["Si", "1a", 0, 0, 0], ["Si", "1b", 0.5, 0.5, 0.5], ["Si", "3d", 0.5, 0, 0]], "relaxed_in": "r²SCAN", "starting_structure": "a calculated one from the Materials Project"}, "values": {"plasma_frequency_eV": 3.7, "rms_fermi_velocity_1e5_m_per_s": 3.25, "resistivity_times_mean_free_path_1e-16_ohm_m2": 12.6, "spin_polarisation_of_current_percent": 9}, "ground_state": {"method": "r²SCAN", "program": "dft", "energy_above_hull_meV_per_atom": 64, "magnetic_order": "ferromagnetic", "kind_of_order_is_decided_in_this_method": false}, "notes_on_the_results": {"notes": ["The mean plasma frequency is 2.73 eV for the majority spin and 2.49 eV for the minority spin, which add in squares. In these sums the two spins have 0.15 and 0.37 states per eV and atom, with root-mean-square velocities of 4.43 and 2.61 × 10⁵ m/s. With one relaxation time, the current's spin polarisation is 9%, in favour of the majority spin.", "The remaining notes are on the crystal's structure and ground state.", "The magnetic order is undecided, since the lowest states are too close to rank with confidence."]}, "run_times": {"this_property": ["r²SCAN single point with band energies, 5 runs (16 atoms, 686 k-points, spin-polarised): from 18 s (bands at 28 k-points) to 2.3 min (bands at 320 k-points) on 16 vCPUs, summing to 4.6 min.", "BoltzTraP2, band interpolation and Boltzmann transport, 3 runs (16 atoms, 20 bands): from 4 s (28 irreducible k-points) to 6 s (140 irreducible k-points) on 4 vCPUs (AMD EPYC), summing to 15 s.", "Together these used 75 vCPU-minutes."]}}